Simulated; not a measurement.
{"formula": "MgFeP2O7", "space_group": "P-1", "property": "lattice thermal conductivity", "of": {"temperature_K": 300}, "method": {"name": "the phonons' Boltzmann equation with three-phonon, four-phonon and isotope scattering but none by spins, and wave-like tunnelling between branches, on forces from r²SCAN+U", "program": "The DFT code, phono3py 4.13 and FourPhonon 1.3, with our own scripts for the force constants", "known_error": "In our test of r²SCAN near 300 K on 44 crystals that are bonded in three dimensions, it lay typically 13% above single crystals' measured values and 50% above polycrystals', and one in ten was off by a factor of 2. None of those was a metal or a magnet, or held hydrogen."}, "notes": ["The crystal is taken as perfectly ordered, and any mixing of its elements on one kind of site, as in a solid solution, would usually lower the conductivity, and greatly if their masses differ widely.", "The conductivity is a mean over directions, for the perfect lattice as it is at 0 K, whether or not that survives to this temperature.", "The force constants were fitted to the forces in 70 randomly displaced supercells, with Born charges found by perturbation theory with PBEsol+U, on the crystal as relaxed in that, with a U of 3.5 eV on Fe.", "The forces are those of the antiferromagnetic state that was calculated, at 0 K. Heat that the spins carry is left out, and so is their scattering of phonons. That scattering would lower the lattice's part, above all where the spins are disordered. In our test at 300 K, MnF₂, MnO and MnTe, and NiO and Fe₂O₃ with a U, came out at 0.7 to 1.4 times their measured conductivities, but Cr₂O₃ at 3.4 times.", "The strongest bonds set the cubic forces' share, which says little of a loosely held atom.", "The carriers' medians are weighted by the heat that each mode carries, and that of the free path needn't be the product of the other two. These medians follow whichever modes still carry the heat, so more scattering can raise them.", "The carriers' speed along a direction is only its part that way, and the figures that name no direction are of the mean.", "Branches are counted from the lowest at each wavevector.", "The phonons' mesh has 343 wavevectors, and a listed mode's share of the heat is that of all its equivalent wavevectors together. The modes nearest Γ also stand for the longer waves that the mesh misses, so their shares, and those of the lowest frequencies, depend on the mesh.", "Tunnelling between branches is in the conductivity, and is left out of the shares of the heat and of the medians.", "An element's sites are numbered in the order in which the structure lists them.", "The heat capacity and the diffusivity too are the vibrations' alone.", "Wavevectors q are in the reciprocal axes of the conventional cell.", "The remaining notes are on the crystal's structure and ground state.", "In our tests on oxides, the gap in r²SCAN with a U missed measured ones by 0.5 eV on average, and was about as often too wide as too narrow.", "r²SCAN+U can choose the wrong magnetic order, or give one to a crystal that really has none."], "caution": "The crystal's structure or ground state is in some doubt; see the notes after the results.", "values": {"conductivity_W_per_m_K": 5.2, "conductivity_by_axis_W_per_m_K": {"a": 6.6, "b": 4.1, "c": 5.2}, "principal_conductivities_W_per_m_K": [3.4, 5.2, 7.0], "isotopically_pure_conductivity_W_per_m_K": 5.2, "conductivity_in_100_nm_grains_W_per_m_K": 3.7, "conductivity_by_axis_within_one_100_nm_grain_W_per_m_K": {"a": 4.6, "b": 3.1, "c": 3.6}, "frequency_below_which_heat_is_carried_in_100_nm_grains_cm-1": {"50%": 82, "90%": 264}, "percent_of_heat_by_the_lowest_three_branches_in_100_nm_grains": 62, "lattice_thermal_diffusivity_mm2_per_s": 2.2, "isochoric_heat_capacity_MJ_per_m3_K": 2.33, "heat_carriers": {"median_free_path_nm": 28, "median_speed_km_per_s": 3.3, "median_lifetime_ps": 7.5, "percent_of_heat_capacity_that_carries_half_the_heat": 0.74}, "heat_carriers_along_the_best_direction": {"median_speed_km_per_s": 2.6, "median_lifetime_ps": 8.8, "percent_of_heat_capacity_that_carries_half_the_heat": 0.35}, "heat_carriers_along_the_worst_direction": {"median_speed_km_per_s": 1.7, "median_lifetime_ps": 6.3, "percent_of_heat_capacity_that_carries_half_the_heat": 0.76}, "frequency_below_which_heat_is_carried_cm-1": {"50%": 70, "90%": 201}, "percent_of_heat_by_frequency_cm-1": {"0 to 50": 33, "50 to 100": 38, "100 to 150": 12, "150 to 200": 7, "200 to 250": 3, "250 to 300": 2, "300 to 350": 2, "over 350": 4}, "percent_of_heat_by_branch": {"1": 27, "2": 24, "3": 22, "4": 3, "5": 3, "6": 2, "7 to 66": 20}, "modes_that_carry_the_most_heat": [{"branch": 3, "at": "q = (0, 0, 1/7)", "equivalent_wavevectors": 2, "frequency_cm-1": 48, "speed_km_per_s": 6.3, "lifetime_ps": 24, "percent_of_heat": 3.3}, {"branch": 3, "at": "q = (1/7, 0, 1/7)", "equivalent_wavevectors": 2, "frequency_cm-1": 73, "speed_km_per_s": 7.8, "lifetime_ps": 13, "percent_of_heat": 2.9}, {"branch": 3, "at": "q = (1/7, 0, 0)", "equivalent_wavevectors": 2, "frequency_cm-1": 60, "speed_km_per_s": 7.4, "lifetime_ps": 14, "percent_of_heat": 2.8}, {"branch": 1, "at": "q = (0, 1/7, 0)", "equivalent_wavevectors": 2, "frequency_cm-1": 25, "speed_km_per_s": 3.5, "lifetime_ps": 61, "percent_of_heat": 2.6}, {"branch": 2, "at": "q = (0, 0, 1/7)", "equivalent_wavevectors": 2, "frequency_cm-1": 27, "speed_km_per_s": 3.5, "lifetime_ps": 56, "percent_of_heat": 2.4}, {"branch": 2, "at": "q = (1/7, 0, 0)", "equivalent_wavevectors": 2, "frequency_cm-1": 32, "speed_km_per_s": 3.8, "lifetime_ps": 44, "percent_of_heat": 2.4}, {"branch": 1, "at": "q = (0, 1/7, 1/7)", "equivalent_wavevectors": 2, "frequency_cm-1": 33, "speed_km_per_s": 5.0, "lifetime_ps": 29, "percent_of_heat": 2.3}, {"branch": 1, "at": "q = (1/7, 0, 0)", "equivalent_wavevectors": 2, "frequency_cm-1": 29, "speed_km_per_s": 3.5, "lifetime_ps": 50, "percent_of_heat": 2.3}], "heat_capacity_weighted_anharmonic_linewidth_percent_of_frequency": 1.9, "cubic_forces_at_classical_thermal_displacements_percent_of_harmonic": 13, "four_phonon_percent_of_heat_carrying_phonons_scattering": 9, "tunnelling_percent_of_conductivity": 8}, "structure": {"cell": {"a": 6.145, "b": 6.7, "c": 7.012, "alpha": 77.73, "beta": 64.78, "gamma": 79.95}, "sites": [["Mg", "2i", 0.1946, 0.1619, 0.3814], ["Fe", "2i", 0.4091, 0.3073, 0.6968], ["P", "2i", 0.1426, 0.635, 0.195], ["P", "2i", 0.2661, 0.8195, 0.7435], ["O", "2i", 0.0949, 0.9242, 0.6394], ["O", "2i", 0.0954, 0.7547, 0.9871], ["O", "2i", 0.1123, 0.3299, 0.629], ["O", "2i", 0.2169, 0.4137, 0.167], ["O", "2i", 0.3204, 0.7485, 0.2164], ["O", "2i", 0.4041, 0.6287, 0.6467], ["O", "2i", 0.4455, 0.9607, 0.7274]], "relaxed_in": "r²SCAN+U (U = 2.5 eV on Fe)", "starting_structure": "a calculated one from the Materials Project"}, "ground_state": {"method": "r²SCAN+U", "program": "dft", "energy_above_hull_meV_per_atom": 31, "magnetic_order": "antiferromagnetic"}, "notes_on_the_results": {"notes": ["The direction of the lowest principal value lies 36° from b.", "The conductivity would be 9% higher without four-phonon scattering, and unchanged in the relaxation-time approximation.", "Our own correction for the longest sound waves, which phono3py's mesh samples poorly, gives 15% of the conductivity.", "The grains' walls are taken to scatter every phonon. The conductivity in grains includes 0.44 W/(m K) of tunnelling, which was calculated again with the walls' scattering added to the modes' widths. The values by axis within one grain include tunnelling.", "Tunnelling isn't calculated again for the mean values without four-phonon scattering and with one isotope of each element, but is held at 0.44 W/(m K).", "By the fitted force constants, the lowest optical mode at Γ is 104 cm⁻¹, with 55% of its kinetic energy on Fe, 31% on O and 13% on P (10% on P1); and the lowest mode of the waves that double the cell, at q = (0, 0, 1/2), is 46 cm⁻¹, moving the atoms mostly along b, with 43% of its kinetic energy on O, 32% on Fe and 16% on P. A mode can be low because its atoms are heavy, so these shares needn't show which atom is held most loosely.", "A separate calculation of its harmonic spectrum, by frozen waves, found no imaginary mode at its own wavevectors.", "The remaining notes are on the crystal's structure and ground state.", "The crystal lies 31 meV per atom above another structure of this formula, one from the Materials Project in space group P-1 too but with its atoms arranged differently."]}, "run_times": {"this_property": ["Drawing of randomly displaced supercells: 7 s on 4 vCPUs (AMD EPYC).", "r²SCAN+U single point, 74 runs (spin-polarised): from 29 s (132 atoms, 2 k-points) to 6.1 min (220 atoms, 6 k-points) on 16 vCPUs, summing to 2.0 h.", "PBEsol+U single point, 3 runs (44 atoms, spin-polarised): from 13 s (18 k-points) to 38 s (80 k-points) on 16 vCPUs (AMD EPYC), summing to 67 s.", "PBEsol+U search for the lowest filling of the orbitals (44 atoms, 8 k-points, spin-polarised, light settings): 5.7 min on 4 vCPUs (Intel Xeon).", "PBEsol+U relaxation (44 atoms, 18 k-points, spin-polarised, 6 steps): 22 s on 16 vCPUs (AMD EPYC).", "PBEsol+U single point with band energies, 2 runs (44 atoms, 80 k-points, spin-polarised): 42 s (bands at 44 k-points) and 83 s (bands at 106 k-points) on 16 vCPUs (AMD EPYC).", "PBEsol+U DFPT permittivity and Born charges with their ground state (44 atoms, 18 k-points, further k-points of its own for the field's response, spin-polarised): 3.9 min on 16 vCPUs (AMD EPYC).", "phono3py and FourPhonon, phonon Boltzmann transport with three-phonon scattering and randomly sampled four-phonon processes, after a fit of force constants to given forces (22 atoms, 343 three-phonon q-points): 16 min on 16 vCPUs (AMD EPYC).", "Together these used 38 vCPU-hours."]}}